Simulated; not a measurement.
{"fragment": "Hf(NH2)Cp", "formula": "HfC5H7N", "abbreviations": {"Cp": "cyclopentadienyl, C5H5"}, "face": "HfN(100)", "about": "Part of a network of reactions for the thermal atomic layer deposition of HfN on itself. The slab was cut from the crystal at rev-vdW-DF2's lattice (a = 4.529 Å), and is 6.9 Å thick, with its lowest 50% of atoms held and Hf and N outermost. In rev-vdW-DF2 it had the lowest surface energy of 6 endings with the film's own formula, of 6 low-index faces that aren't polar, each in its smallest cell. In rev-vdW-DF2's tests of this slab with Cl, CO and an adatom, a finer k-mesh than the energies' moved an energy of adsorption by up to 0.02 eV (1.1%), a wider cell (where the site was the same) by 0.01 eV (0.6%), and more held layers by 0.07 eV (3.0%), where the percentages are of those energies' mean size. Its low work function can bring the program's warning of density in the vacuum, but 7.5 Å more vacuum moved the energies of NH₃, NH₂ and Br by at most 0.001 eV (0.1% of their binding). Vibrations are taken on a rigid slab, so by the reduced mass the stretch of a bond to one of its N, other than H's, can be a quarter or more too low.", "method": "Plane-wave PAW DFT. rev-vdW-DF2 made the structures and vibrations, from starts that learned potentials proposed, and r²SCAN+rVV10, optB88-vdW and RPBE are single points on those structures. optB88-vdW is close kin to rev-vdW-DF2, so their agreement shows little, and RPBE has no dispersion, so it binds large fragments too weakly. A star marks what is adsorbed. Each fragment is alone in its cell on a clean face, where a film that grows is crowded and rough. Energies are electronic, with no zero-point energy unless they say so. The slab is Hf40N40, with its lowest 40 atoms held, in a cell of 1.03 nm² by 25 Å, with a dipole correction. Its k-mesh is 2×2 shifted for structures and 3×3 for energies, which are extrapolated from a Gaussian smearing of 0.2 eV. Each energy had a search for lower electronic states. rev-vdW-DF2's also tested for a magnet, and the other methods have spin only where it found one. Free molecules and solids were relaxed in rev-vdW-DF2 too, in cells and meshes of their own, and each method has one cutoff for them and the slab. Atoms count as bonded within 1.22 times the sum of their covalent radii plus 0.1 Å, and hollows of different stacking aren't told apart. Wavenumbers are with the slab held still, so by the reduced mass the stretch of a bond to one of its atoms is too low, by up to about half where that atom is much the lighter.", "search": "The learned potential PET-MAD relaxed 112 starts, which were made by docking it at random sites. It then tried 96 changes to the lowest. Another learned potential relaxed 144 more starts. DFT relaxed 2 of the proposed structures.", "known_errors": ["Against 9 binding energies of H, O and small molecules on Ru, Rh and Ir, derived from measurements, the mean absolute error was 0.33 eV (29% of the mean size) in rev-vdW-DF2, 0.49 (43%) in r²SCAN+rVV10, 0.33 (29%) in optB88-vdW and 0.29 (25%) in RPBE. In rev-vdW-DF2, all of them were too strong. RPBE's error is mostly that of NH₃ and two alkanes, which it binds too weakly or not at all. In rev-vdW-DF2, 7 differences between them of over 0.2 eV (0.61 on average) were 25% off, and 100% had the right sign. So rev-vdW-DF2 missed our pass mark (0.2 eV and 25%, with differences under 50% off and 85% right in sign). Trends between faces are barely tested. No measured case had a halogen, a precursor or a large ligand, or was on Mo or a compound.", "In all 26 whole reactions that were checked against tabulated enthalpies (of metal halides, carbonyls and RuO₄), all four methods put the way from the gaseous precursor to the film too far uphill, by a mean 1.6 to 1.9 eV a molecule (47% to 57% of the mean size). Their spread doesn't show this error, and how it's shared among the steps is unknown.", "A random 75 early fragments were searched again, about three times as hard and from another seed. In rev-vdW-DF2 that found a state over 0.1 eV lower (3% of a mean formation energy) in 6 of them, by at most 0.8 eV. The larger ones among them had had about 50 to 65 starts on PET-MAD, where later ones have 112."], "first_starts_that_became_something_else_on_PET-MAD": {"HfH(cyclo[CCHCHCHCH])(NH2)*": 2}, "formation_energy_eV": {"reaction": "Hf(solid) + 5 CH4(g) + NH3(g) → Hf(NH2)(Cp)* + 8 H2(g)", "rev-vdW-DF2": 2.86, "r²SCAN+rVV10": 3.16, "optB88-vdW": 2.62, "RPBE": 4.79, "range": "2.17 eV, 65% of their mean size (0.54 eV without RPBE)", "signs": "agree"}, "in_rev-vdW-DF2": {"bonded": "Hf to 4 Hf and 1 N; C to 1 Hf; N to 1 Hf", "bonds_to_the_slab_Å": {"Hf1–N(s)": [2.11], "Hf1–Hf(s)": [3.14, 3.14, 3.15, 3.15], "C4–Hf(s)": [2.79], "N12–Hf(s)": [2.29]}, "own_bonds_Å": {"Hf1–C2": 2.5, "Hf1–C4": 2.46, "C2–C4": 1.44, "Hf1–C6": 2.5, "C4–C6": 1.44, "Hf1–C8": 2.55, "C6–C8": 1.42, "Hf1–C10": 2.55, "C2–C10": 1.42, "C8–C10": 1.42, "Hf1–N12": 2.18}, "bader_charge_e": -0.13, "bader_charges_e": {"Hf1": 1.28, "C2": -0.16, "C4": -0.3, "C6": -0.16, "C8": -0.15, "C10": -0.15, "N12": -1.34}, "work_function_eV": {"clean": 2.87, "with_it": 2.88}, "d_band_centre_of_the_bonded_atoms_when_clean_eV": 1.44, "largest_move_of_a_slab_atom_Å": 0.12, "wavenumbers_cm-1": "46 76 80 87 102 129 142 243 255 297 340 426 467 588 588 602 625 733 749 775 809 822 856 871 972 986 1034 1049 1096 1228 1325 1350 1403 1408 1453 2961 3119 3132 3147 3150 3322 3404", "structure_Å": "Hf1 0.00 0.00 2.07; C2 -1.85 -1.11 3.33; H3 -2.89 -0.88 3.11; C4 -1.06 -2.13 2.71; H5 -1.47 -2.96 2.10; C6 0.23 -2.14 3.34; H7 1.04 -2.83 3.12; C8 0.22 -1.14 4.34; H9 1.06 -0.88 4.99; C10 -1.06 -0.51 4.34; H11 -1.36 0.32 4.98; N12 0.97 1.94 2.27; H13 1.89 1.93 2.72; H14 0.40 2.67 2.71; Hf(s) 1.05 2.09 -0.02; Hf(s) 2.09 -1.03 -0.04; Hf(s) -2.07 1.06 -0.04; Hf(s) -1.02 -2.04 -0.08; N(s) 0.02 0.04 -0.04"}, "run_times": ["a search for a fragment's poses with the learned potential PET-MAD (94 atoms): 791 s on 16 vCPUs (Intel Xeon).", "relaxations with a learned potential, and not DFT (94 atoms): 25 s on one shared H100.", "rev-vdW-DF2 relaxation of a slab, 3 runs (80 to 94 atoms): 41 to 454 s each on 16 vCPUs (AMD EPYC, Intel Xeon).", "rev-vdW-DF2 single point on a slab, with a search for lower electronic states, 3 runs (80 to 94 atoms): 50 to 1,126 s each on 16 vCPUs (AMD EPYC, Intel Xeon).", "r²SCAN+rVV10 single point on a slab, with a search for lower electronic states, 2 runs (80 to 94 atoms): 185 to 566 s each on 16 vCPUs (AMD EPYC, Intel Xeon).", "optB88-vdW single point on a slab, with a search for lower electronic states, 2 runs (80 to 94 atoms): 68 to 139 s each on 16 vCPUs (AMD EPYC, Intel Xeon).", "RPBE single point on a slab, with a search for lower electronic states, 2 runs (80 to 94 atoms): 60 to 132 s each on 16 vCPUs (AMD EPYC, Intel Xeon).", "rev-vdW-DF2 force constants of an adsorbate by finite differences in the DFT code, 3 runs (94 atoms): 546 to 2,820 s each on 16 vCPUs (AMD EPYC, Intel Xeon)."]}